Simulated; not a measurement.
{"formula": "Tl2MnF4", "space_group": "I4/mmm", "property": "effective masses", "method": {"name": "r²SCAN+U without spin–orbit coupling or phonons, as the bare bands' conductivity masses, averaged over each edge's carriers at 300 K", "program": "The DFT code and BoltzTraP2 26.3.1"}, "notes": ["A carrier's mass is the harmonic mean over directions.", "The distance to the next band is the least at one k-point, among the states within 0.1 eV of the edge.", "The masses are averaged over magnetic domains.", "Spin–orbit coupling on its heavy atoms can change the masses markedly.", "The moments are held in their order, which a real crystal may have lost at 300 K. Another order, even of nearly the same energy, can halve or double a heavy mass.", "These masses can depend strongly on the U, and with the same U two codes differed by a quarter in one of our tests. Real carriers in such a crystal may hop as small polarons, which are left out.", "The remaining notes are on the crystal's structure and ground state.", "In our tests on five chlorides and bromides, the gap in r²SCAN with a U was up to 1.5 eV too narrow. We have tested no fluoride, whose gap may be several eV too narrow.", "With spin–orbit coupling a gap in r²SCAN+U is usually too narrow, so it needn't be nearer the real one than the gap without.", "r²SCAN+U can choose the wrong magnetic order, or give one to a crystal that really has none."], "caution": "Some of these results are doubtful; see the notes after them.", "values": {"electron_mass_mₑ": 0.58, "electron_masses_by_direction_mₑ": {"in the ab plane": 0.52, "along c": 0.79}, "electron_density_of_states_mass_mₑ": 1.0, "effective_density_of_conduction_states_at_300_K_per_cm3": 2.5e+19, "distance_to_the_next_conduction_band_of_its_spin_eV": 0.1, "hole_mass_mₑ": 21, "hole_masses_by_direction_mₑ": {"in the ab plane": 27, "along c": 14}, "hole_density_of_states_mass_mₑ": 21, "effective_density_of_valence_states_at_300_K_per_cm3": 2.5e+21, "distance_to_the_next_valence_band_of_its_spin_eV": 0.16}, "structure": {"cell": {"a": 4.211, "c": 13.863}, "sites": [["Tl", "4e", 0, 0, 0.35], ["Mn", "2a", 0, 0, 0], ["F", "4c", 0, 0.5, 0], ["F", "4e", 0, 0, 0.1521]], "relaxed_in": "r²SCAN+U (U = 1.7 eV on Mn)", "starting_structure": "a guess, made by putting other elements into another crystal's structure, and relaxing or resizing it with learned potentials"}, "ground_state": {"method": "r²SCAN+U", "program": "dft", "energy_above_hull_meV_per_atom": 18, "magnetic_order": "antiferromagnetic"}, "notes_on_the_results": {"notes": ["The magnetic cell is twice as large as the crystal's primitive cell. That folds the bands, so the next band can be the same one, brought from another wavevector."], "on_the_method": {"known_error": "We have no test on magnets or on bands as narrow as its holes', whose masses depend strongly on the functional and the U, and whose real carriers often hop as small polarons."}}, "run_times": {"this_property": ["r²SCAN+U single point with band energies, 7 runs (14 atoms, 200 k-points, spin-polarised): from 8 s (bands at 2 k-points) to 33 s (bands at 320 k-points) on 16 vCPUs, summing to 2.4 min.", "BoltzTraP2, band interpolation and Boltzmann transport (14 atoms, 8 bands, 619 irreducible k-points): 15 s on 4 vCPUs (Intel Xeon).", "Together these used 39 vCPU-minutes."]}}